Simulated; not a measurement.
{"formula": "Fe3(O2)4(PO4)2", "space_group": "C2/m", "property": "a calculation that gave no result", "of": {"calculation": "the phonons' Boltzmann equation", "settings": {"functional": "r2SCAN+U", "temperature": 300, "grain": 100}}, "method": {"name": "the phonons' Boltzmann equation, for the crystal as relaxed in r²SCAN+U (U = 2.5 eV on Fe)", "program": "dft"}, "notes": ["The remaining notes are on the crystal's structure and ground state.", "The crystal's O₂ or O₃ groups have unpaired electrons, which r²SCAN+U spreads into a band. The superoxides of K, Rb and Cs are really insulators (Kováčik et al., 2012, arXiv:1206.1423), and this crystal may well be one too.", "r²SCAN+U can choose the wrong magnetic order, or give one to a crystal that really has none."], "caution": "The crystal's structure or ground state is in some doubt; see the notes after the results.", "structure": {"cell": {"a": 10.104, "b": 11.221, "c": 4.582, "beta": 105.29}, "sites": [["Fe", "2a", 0, 0, 0], ["Fe", "4g", 0, 0.3686, 0], ["P", "4i", 0.3216, 0, 0.4234], ["O", "4i", 0.1667, 0, 0.3057], ["O", "4i", 0.387, 0, 0.146], ["O", "8j", 0.0811, 0.137, 0.7812], ["O", "8j", 0.1209, 0.2338, 0.913], ["O", "8j", 0.13, 0.3864, 0.392]], "relaxed_in": "r²SCAN+U (U = 2.5 eV on Fe)", "starting_structure": "a calculated one from the Alexandria database"}, "ground_state": {"method": "r²SCAN+U", "program": "dft", "energy_above_hull_meV_per_atom": 171, "magnetic_order": "antiferromagnetic"}, "notes_on_the_results": {"notes": ["The conductivity isn't settled, since in 3 of the 18 pairs of displaced supercells the electrons settled with other magnetic moments than the crystal's at rest. The supercells have other k-points and another smearing than the ground state, which can change a metal's moments too.", "The remaining notes are on the crystal's structure and ground state.", "The crystal holds O₂ or O₃ units that are hardly reduced. They gain from oxygen's fitted energy without having reacted, so it looks more stable than it is."]}, "run_times": {"this_calculation": ["Drawing of randomly displaced supercells: 3 s on 4 vCPUs (AMD EPYC).", "r²SCAN+U single point, 40 runs (spin-polarised): from 3.8 min (126 atoms, 18 k-points) to 32 min (168 atoms, 12 k-points) on 16 vCPUs (Intel Xeon), summing to 8.1 h.", "Together these used 130 vCPU-hours."]}}